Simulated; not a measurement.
{"formula": "Ba3Sc2O5F2", "space_group": "I4/mmm", "property": "effective masses", "method": {"name": "r²SCAN without spin–orbit coupling or phonons, as the bare bands' conductivity masses, averaged over each edge's carriers at 300 K", "program": "The DFT code and BoltzTraP2 26.3.1", "known_error": "In our tests against HSE06 with spin–orbit coupling, r²SCAN's mean masses were 8% off for the electrons of 12 semiconductors and 13% off for the holes of nine, which were mostly too light."}, "notes": ["A carrier's mass is the harmonic mean over directions.", "The distance to the next band is the least at one k-point, among the states within 0.1 eV of the edge.", "Values are capped at 50 mₑ. A heavier mass is only rough, and the interpolation's noise can make it far too light.", "Coordinates of k are in the reciprocal axes of the conventional cell.", "The remaining notes are on the crystal's structure and ground state.", "The gap in r²SCAN is typically 20 to 30% too narrow, by our tests."], "values": {"electron_mass_mₑ": 0.74, "electron_masses_by_direction_mₑ": {"in the ab plane": 0.68, "along c": 0.9}, "electron_density_of_states_mass_mₑ": 0.74, "effective_density_of_conduction_states_at_300_K_per_cm3": 1.6e+19, "conduction_bottom_at": "zone-boundary point k = (0, 0, 1)", "distance_to_the_next_conduction_band_eV": 0.02, "hole_mass_mₑ": 2.0, "hole_masses_by_direction_mₑ": {"in the ab plane": 1.4, "along c": "over 50"}, "hole_density_of_states_mass_mₑ": 4.1, "effective_density_of_valence_states_at_300_K_per_cm3": 2.1e+20, "valence_top_at": "zone-boundary point k = (0.5, 0.5, 0)", "distance_to_the_next_valence_band_eV": 0.0}, "structure": {"cell": {"a": 4.154, "c": 22.146}, "sites": [["Ba", "2a", 0, 0, 0], ["Ba", "4e", 0, 0, 0.1755], ["Sc", "4e", 0, 0, 0.4097], ["O", "2b", 0, 0, 0.5], ["O", "8g", 0, 0.5, 0.1014], ["F", "4e", 0, 0, 0.2998]], "relaxed_in": "r²SCAN", "starting_structure": "a calculated one, made by putting other elements into a structure from the Materials Project or the Crystallography Open Database and relaxing it with the learned potential PET-OMat"}, "ground_state": {"method": "r²SCAN", "program": "dft", "energy_above_hull_meV_per_atom": 0, "magnetic_order": "none"}, "notes_on_the_results": {"notes": ["Holes, whose edge lies at the zone-boundary point k = (0.5, 0.5, 0): 1.35 mₑ in the ab plane and 3700 along c, with a harmonic mean of 2.03. Their density-of-states mass, with all bands and valleys, is 4.08 mₑ. At the edge's own wavevector, the next band lies 0.01 eV lower. Among the states within 0.1 eV of the edge, that vertical distance falls to zero."]}, "run_times": {"this_property": ["r²SCAN single point with band energies, 3 runs (12 atoms, 49 k-points): from 7 s (bands at 1 k-point) to 16 s (bands at 67 k-points) on 4 vCPUs (AMD EPYC), summing to 35 s.", "r²SCAN single point with band energies, 4 runs (12 atoms, 49 k-points): from 10 s (bands at 142 k-points) to 17 s (bands at 190 k-points) on 16 vCPUs (AMD EPYC), summing to 54 s.", "BoltzTraP2, band interpolation and Boltzmann transport (12 atoms, 10 bands, 399 irreducible k-points): 14 s on 4 vCPUs (AMD EPYC).", "Together these used 18 vCPU-minutes."]}}